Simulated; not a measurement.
{"formula": "Ba2AuGa3Sn4", "space_group": "P-4m2", "property": "plasma frequency and Fermi velocity", "method": {"name": "r²SCAN", "program": "The DFT code and BoltzTraP2 26.3.1", "known_error": "In our tests on 28 metals, its plasma frequencies missed the measured ones by 13% in the median and were mostly too high, most of all in the magnets Fe and FeSn, at 1.7 and 2.6 times the measured."}, "notes": ["BoltzTraP2 interpolated the bands from 195 irreducible k-points. The sums over the Fermi surface are at 300 K, without spin–orbit coupling. The plasma frequency is Drude's, unscreened. All electrons are taken to have one mean free path λ, which isn't calculated. Correlations that make electrons heavier are left out.", "The remaining notes are on the crystal's structure and ground state.", "r²SCAN puts grey tin, the reference for Sn, about 0.1 eV per atom too far below white tin, the metal (against the real difference in Mehl et al., arXiv:2010.07168). So a metal's formation energy can be about 0.1 eV too high for each Sn atom, as our fit to measured intermetallics also finds, with a wide scatter. That changes its energy above the hull only where elemental Sn is a competing phase."], "structure": {"cell": {"a": 5.002, "c": 10.79}, "sites": [["Ba", "2g", 0, 0.5, 0.2374], ["Au", "1a", 0, 0, 0], ["Ga", "1b", 0.5, 0.5, 0], ["Ga", "2g", 0, 0.5, 0.6258], ["Sn", "1c", 0.5, 0.5, 0.5], ["Sn", "1d", 0, 0, 0.5], ["Sn", "2g", 0, 0.5, 0.8776]], "relaxed_in": "r²SCAN", "starting_structure": "a calculated one from the Alexandria database"}, "values": {"plasma_frequency_eV": 4.52, "rms_fermi_velocity_1e5_m_per_s": 8.32, "resistivity_times_mean_free_path_1e-16_ohm_m2": 22.7, "lowest_plasma_frequency_eV": 1.54, "highest_plasma_frequency_eV": 5.43, "resistivity_times_mean_free_path_along_best_axis_1e-16_ohm_m2": 16.3, "resistivity_times_mean_free_path_along_worst_axis_1e-16_ohm_m2": 109}, "ground_state": {"method": "r²SCAN", "program": "dft", "energy_above_hull_meV_per_atom": 39, "magnetic_order": "none"}, "notes_on_the_results": {"notes": ["The plasma frequency is 5.43 eV in the ab plane and 1.54 along c, with a root mean square of 4.52. On their own k-mesh, these sums have 0.30 states per eV and atom at the Fermi level.", "The resistivity times λ is 16.3 × 10⁻¹⁶ Ω m² in the ab plane and 109 along c, with a harmonic mean of 22.7."]}, "run_times": {"this_property": ["r²SCAN single point with band energies (10 atoms, 192 k-points, bands at 40 k-points): 33 s on 4 vCPUs (AMD EPYC).", "r²SCAN single point with band energies, 4 runs (10 atoms, 192 k-points): from 15 s (bands at 90 k-points) to 41 s (bands at 320 k-points) on 16 vCPUs (AMD EPYC), summing to 1.8 min.", "BoltzTraP2, band interpolation and Boltzmann transport, 3 runs (10 atoms): from 4 s (4 bands, 40 irreducible k-points) to 7 s (6 bands, 90 irreducible k-points) on 4 vCPUs (Intel Xeon), summing to 17 s.", "Together these used 31 vCPU-minutes."]}}